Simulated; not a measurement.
{"formula": "Mn2AuN", "space_group": "P2_1/m", "property": "plasma frequency and Fermi velocity", "method": {"name": "r²SCAN", "program": "The DFT code and BoltzTraP2 26.3.1", "known_error": "In our tests on 28 metals, its plasma frequencies missed the measured ones by 13% in the median and were mostly too high, most of all in the magnets Fe and FeSn, at 1.7 and 2.6 times the measured."}, "notes": ["BoltzTraP2 interpolated the bands from 1972 irreducible k-points. The sums over the Fermi surface are at 300 K, without spin–orbit coupling. The plasma frequency is Drude's, unscreened. All electrons are taken to have one mean free path λ, which isn't calculated. Correlations that make electrons heavier are left out.", "These are the figures of the magnetic order that is given, and can change much with that order.", "The remaining notes are on the crystal's structure and ground state.", "r²SCAN can give a metal moments that are too large, or that the real one lacks, and can choose the wrong order.", "r²SCAN's large moments on Mn made several metals' volumes over 5% too large in our tests."], "structure": {"cell": {"a": 2.983, "b": 4.099, "c": 8.53, "beta": 93.53}, "sites": [["Mn", "2e", 0.2294, 0.25, 0.2403], ["Mn", "2e", 0.2434, 0.25, 0.5794], ["Au", "2e", 0.2437, 0.25, 0.9063], ["N", "2e", 0.7362, 0.25, 0.408]], "relaxed_in": "r²SCAN", "starting_structure": "a calculated one from the Alexandria database"}, "values": {"plasma_frequency_eV": 2.48, "rms_fermi_velocity_1e5_m_per_s": 3.0, "resistivity_times_mean_free_path_1e-16_ohm_m2": 26.8, "lowest_plasma_frequency_eV": 2.2, "highest_plasma_frequency_eV": 2.75, "resistivity_times_mean_free_path_along_best_axis_1e-16_ohm_m2": 22.6, "resistivity_times_mean_free_path_along_worst_axis_1e-16_ohm_m2": 32.6}, "ground_state": {"method": "r²SCAN", "program": "dft", "energy_above_hull_meV_per_atom": 28, "magnetic_order": "antiferromagnetic"}, "notes_on_the_results": {"notes": ["The plasma frequency is 2.75 eV at 9° from a, 2.45 along b and 2.20 at 9° from the normal to the ab plane, with a root mean square of 2.48. On their own k-mesh, these sums have 0.34 states per eV and atom at the Fermi level.", "The resistivity times λ is 22.6 × 10⁻¹⁶ Ω m² normal to the bc plane, 27.0 along b and 32.6 along c, with a harmonic mean of 26.8.", "The remaining notes are on the crystal's structure and ground state.", "The crystal's relaxation began in space group Pmmn with 8 atoms in the primitive cell, and didn't keep that symmetry."]}, "run_times": {"this_property": ["r²SCAN single point with band energies, 12 runs (16 atoms, 420 k-points, spin-polarised): from 39 s (bands at 280 k-points) to 68 s (bands at 320 k-points) on 16 vCPUs (AMD EPYC), summing to 11 min.", "BoltzTraP2, band interpolation and Boltzmann transport, 4 runs (16 atoms): from 5 s (10 bands, 112 irreducible k-points) to 29 s (12 bands, 1,972 irreducible k-points) on 4 vCPUs (Intel Xeon), summing to 46 s.", "Together these used 3.1 vCPU-hours."]}}